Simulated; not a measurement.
{"formula": "Co6Al5Ge", "space_group": "Cmmm", "property": "pair of antisites", "of": {"defect": "Al and Ge on each other's sites", "charge": 0}, "method": {"name": "r²SCAN supercell, relaxed in a fixed cell", "program": "dft", "known_error": "It wasn't checked against measurement; in our tests larger cells changed it by up to 0.52 eV, and may change it by more where the two atoms aren't neighbours or leave their sites."}, "notes": ["Two nearby atoms of unlike elements, from among Al, Co and Ge, were exchanged in an antiferromagnetic supercell of 96 atoms that repeats every 10.3 Å, and all atoms were relaxed in the fixed cell.", "An element's sites are numbered in the order in which the structure lists them.", "The remaining notes are on the crystal's structure and ground state.", "r²SCAN puts the magnetic metals Cr, Fe and Co too low in energy beside many of their compounds, so one that has been made can seem unstable, most of all where that element is among its competing phases.", "r²SCAN can give a metal moments that are too large, or that the real one lacks, and can choose the wrong order."], "caution": "The crystal's structure or ground state is in some doubt; see the notes after the results.", "structure": {"cell": {"a": 3.999, "b": 12, "c": 5.723}, "sites": [["Co", "4k", 0, 0, 0.2547], ["Co", "8n", 0, 0.3354, 0.2516], ["Al", "2b", 0.5, 0, 0], ["Al", "4i", 0, 0.1671, 0], ["Al", "4j", 0, 0.1699, 0.5], ["Ge", "2c", 0.5, 0, 0.5]], "relaxed_in": "r²SCAN", "starting_structure": "a calculated one from the Alexandria database"}, "values": {"energy_to_exchange_two_nearby_atoms_eV": 0.01}, "ground_state": {"method": "r²SCAN", "program": "dft", "energy_above_hull_meV_per_atom": 9, "magnetic_order": "antiferromagnetic"}, "notes_on_the_results": {"notes": ["The cheapest pair is Al1–Ge (2.86 Å), whose exchange takes 0.01 eV.", "The mean distance to the atoms that were nearest to each site goes from 2.46 to 2.44 Å with Ge on Al1's site (8 Co) and from 2.44 to 2.46 Å with Al on Ge's site (8 Co).", "A learned potential (PET-OMat) gave DFT its first guesses, and found no other low minimum by pushing the atoms around this pair, leaving aside any in which it goes back. Also relaxed: Al2–Ge (4.05 Å), 0.01 eV higher; Al2–Ge (4.00 Å), 0.02 eV higher; Al3–Ge (2.82 Å), 0.03 eV higher; Al3–Ge (2.89 Å), 0.04 eV higher. Further pairs were relaxed only with that potential, which puts Al1–Co1 (2.47 Å), Al3–Co1 (2.48 Å), Al1–Co2 (2.44 Å) and 7 more higher, though it can misrank them.", "The remaining notes are on the crystal's structure and ground state.", "In its magnetic order, a distortion strains the crystal by up to 1.3%, which is averaged out in the structure that is given."]}, "run_times": {"this_property": ["The learned potential PET-OMat, relaxations of a supercell with an antisite pair (96 atoms, 15 defect positions): 28 s on 16 vCPUs (AMD EPYC).", "r²SCAN relaxation in a fixed cell, 6 runs (96 atoms, 18 k-points, spin-polarised): from 3.1 min (3 steps) to 7.5 min (4 steps) on 16 vCPUs (Intel Xeon), summing to 32 min.", "r²SCAN single point, 4 runs (spin-polarised): from 11 s (24 atoms, 72 k-points) to 13 min (96 atoms, 144 k-points) on 16 vCPUs, summing to 23 min.", "r²SCAN single point, 3 runs (96 atoms, 144 k-points, spin-polarised): 4.4 to 18 min each on 32 vCPUs, summing to 40 min.", "Together these used 36 vCPU-hours.", "Its runs, timed or not, include those on the perfect crystal."]}}